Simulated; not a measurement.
{"formula": "Ba3SrY2Sb2O12", "space_group": "R3", "property": "second-order optical susceptibility", "method": {"name": "r²SCAN perturbation theory to third order, for the electrons at low frequency with the ions held", "program": "The DFT code, with our own scripts for the figures over directions", "known_error": "In our tests on 17 crystals with gaps over 1.5 eV in r²SCAN, a main entry was typically 15% from the one measured with infrared light and at worst 3 times it, in NaNO₂, and small entries were far rougher."}, "notes": ["The response has local fields but no excitons, and keeps r²SCAN's own gap, which is about 4.8 eV on its k-mesh, though a mesh can miss the band edges.", "d is half of χ⁽²⁾, in Voigt's notation with x along a and z along c. Symmetry, and Kleinman's at low frequency, gives the entries that aren't listed, and all change sign in the inverted crystal.", "A powder's d is Kurtz and Perry's root mean square over orientations, which ignores phase matching. The largest d is a size, without its sign.", "Miller's ratio is the powder's d over the cube of the mean linear susceptibility.", "The values leave out spin–orbit coupling.", "The remaining notes are on the crystal's structure and ground state.", "The gap in r²SCAN is typically 20 to 30% too narrow, by our tests."], "structure": {"cell": {"a": 5.944, "c": 28.988}, "sites": [["Ba", "3a", 0, 0, 0], ["Ba", "3a", 0, 0, 0.2497], ["Ba", "3a", 0, 0, 0.4997], ["Sr", "3a", 0, 0, 0.7484], ["Y", "3a", 0, 0, 0.3754], ["Y", "3a", 0, 0, 0.874], ["Sb", "3a", 0, 0, 0.1241], ["Sb", "3a", 0, 0, 0.6252], ["O", "9b", 0.0187, 0.5349, 0.2522], ["O", "9b", 0.0213, 0.5629, 0.7515], ["O", "9b", 0.1404, 0.3517, 0.8301], ["O", "9b", 0.1499, 0.3545, 0.3319]], "relaxed_in": "r²SCAN", "starting_structure": "a calculated one from the Materials Project"}, "values": {"powder_d_pm_per_V": 0.12, "largest_d_with_pump_and_harmonic_polarised_alike_pm_per_V": 0.17, "light_polarised_for_that_d": "at θ = 69° from z and φ = −12° from x", "d_pm_per_V": {"d33": 0.14, "d11": -0.09, "d31": -0.09, "d22": -0.07}, "refractive_indices_for_light_polarised": {"across c": 1.978, "along c": 1.967}, "miller_ratio_pm_per_V": 0.005}, "ground_state": {"method": "r²SCAN", "program": "dft", "energy_above_hull_meV_per_atom": 9, "magnetic_order": "none"}, "notes_on_the_results": {"notes": ["The remaining notes are on the crystal's structure and ground state.", "The crystal's relaxation began in space group P1 with 20 atoms in the primitive cell, and ended within 0.03 Å of the higher symmetry of space group R3."]}, "run_times": {"this_property": ["r²SCAN DFPT Raman tensors and χ⁽²⁾ with their ground state (20 atoms, 18 k-points, 4×4×4 k-mesh for the density and further k-points of its own for the field's response): 3.5 min on 16 vCPUs (AMD EPYC)."]}}